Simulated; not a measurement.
{"formula": "Pb3GeBr6Cl2", "space_group": "C2/m", "property": "refractive index and optical absorption", "method": {"name": "r²SCAN+rVV10 by independent particles, moved to HSE06's gap, without excitons, local fields, phonons or spin–orbit coupling", "program": "dft", "known_error": "In our tests on 54 crystals with direct gaps over 1.2 eV, it missed the refractive index measured below the gap by 3% on average, while Abbe numbers were about a quarter too high, and absorption near the edge was often only half the measured."}, "notes": ["If p, d or f levels of Pb form a band edge, spin–orbit coupling mixes them, which can shrink the spread between polarisations.", "The onsets share the error of HSE06's gap. In our tests on ten halides of Tl or Pb, HSE06 without spin–orbit coupling missed the measured gap by 0.3 eV on average, either way.", "In our tests on five halides of Tl or Pb, HSE06's gap with the coupling was 0.4 to 1.0 eV narrower than the measured one.", "The remaining notes are on the crystal's structure and ground state.", "Without spin–orbit coupling, the gap in r²SCAN+rVV10 of a halide of Tl or Pb is typically about 10% too narrow.", "With spin–orbit coupling a gap in r²SCAN+rVV10 is usually too narrow, so it needn't be nearer the real one than the gap without."], "caution": "Some of these results are doubtful; see the notes after them.", "values": {"refractive_index_at_long_wavelengths": 2.23, "electronic_permittivity": 4.97, "refractive_index_at_589_nm": 2.36, "refractive_index_at_589_nm_by_polarisation": {"at 43° from a": 2.3, "at 41° from c": 2.38, "along b": 2.41}, "birefringence_at_long_wavelengths": 0.085, "birefringence_at_589_nm": 0.106, "abbe_number": 11, "onset_of_direct_absorption_at_1_per_μm_eV": 3.04, "onset_above_band_gap_eV": 0.18, "onset_of_direct_absorption_at_10_per_μm_eV": 3.65, "direct_absorption_at_589_nm_per_μm": 0, "efficiency_of_an_ideal_solar_cell_0.5_μm_thick_by_direct_absorption_percent": 3.8}, "structure": {"cell": {"a": 14.52, "b": 8.512, "c": 6.453, "beta": 92.6}, "sites": [["Pb", "2a", 0, 0, 0], ["Pb", "4f", 0.25, 0.25, 0.5], ["Ge", "2d", 0, 0.5, 0.5], ["Br", "4i", 0.3481, 0, 0.7582], ["Br", "8j", 0.0809, 0.2638, 0.7528], ["Cl", "4i", 0.1714, 0, 0.2441]], "relaxed_in": "r²SCAN+rVV10", "starting_structure": "a calculated one from the Alexandria database"}, "ground_state": {"method": "r²SCAN+rVV10", "program": "dft", "energy_above_hull_meV_per_atom": 68, "magnetic_order": "none"}, "notes_on_the_results": {"notes": ["Every transition is moved up by 0.43 eV, which makes the least direct gap 3.02 eV, as in HSE06. The band gap in HSE06 is 2.86 eV, and without phonons nothing is absorbed between the two.", "The transition across r²SCAN+rVV10's least direct gap, at Γ, is allowed: its Kane energy 2|p|²/m is 1.54 eV, as a mean over polarisations.", "Some polarisation reaches 1 per μm at 3.02 eV, and at 3.66 eV all of them do, a spread of 0.64 eV. The first polarisation lies at 4° from c and the last at 8° from a, 76° apart.", "Up to 10 eV, the mean ε₂, smoothed by 0.1 eV, has a peak of 9.9 at 5.8 eV.", "Sunlight (AM1.5G) offers 2.7 mA/cm² above the band gap of 2.86 eV, of which a film 500 nm thick on a mirror, with no reflection at its front, absorbs 1.6 by direct transitions. With only the radiative loss of a perfect absorber with that gap, a film's efficiency would be 3.8%.", "Spin–orbit coupling, which is left out, narrows the least direct gap by 0.53 eV, and may move the onsets by as much. The Abbe number would be lower, with the edge so near to blue light. A solar cell's efficiency could be far from this one."]}, "run_times": {"this_property": ["HSE06 single point with band energies (12 atoms, 36 k-points, bands at 4 k-points): 39 s on 16 vCPUs (Intel Xeon).", "r²SCAN+rVV10 single point with independent-particle optics (12 atoms, 48 k-points, 12-point k-mesh for the optics, 125 bands, k·p interpolation between the k-points): 2.0 min on 4 vCPUs (Intel Xeon).", "r²SCAN+rVV10 single point with independent-particle optics (12 atoms, 48 k-points, 1 k-point for the optics, 29 empty bands): 72 s on 4 vCPUs (Intel Xeon).", "Together these used 23 vCPU-minutes."]}}